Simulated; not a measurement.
{"formula": "CoSn8", "space_group": "P-62m", "property": "Bader charges", "method": {"name": "r²SCAN, with Bader's analysis of the density", "program": "our DFT code", "known_error": "In our tests on over 100 crystals, our DFT code's and VASP's mean charges of an element differed by 0.01 e in the median, and by about 0.3 e at most, in perchlorates, where our DFT code's match a calculation with all the electrons."}, "notes": ["A Bader charge is not an oxidation state: in a salt it's usually smaller, and in an alloy it also counts how the atoms share the space.", "Our own script averages the atoms' charges, and gives any maximum of the density on a bond between two like atoms of a non-metal or metalloid to those atoms.", "Electrons between the atoms, as in an electride, count as an atom's unless the density has a maximum there.", "The values leave out spin–orbit coupling.", "The remaining notes are on the crystal's structure and ground state.", "r²SCAN puts the magnetic metals Cr, Fe and Co too low in energy beside many of their compounds, so one that has been made can seem unstable, most of all where that element is among its competing phases. r²SCAN puts grey tin, the reference for Sn, about 0.1 eV per atom too far below white tin, the metal (against the real difference in Mehl et al., arXiv:2010.07168). So a metal's formation energy can be about 0.1 eV too high for each Sn atom, as our fit to measured intermetallics also finds, with a wide scatter. That changes its energy above the hull only where elemental Sn is a competing phase."], "structure": {"cell": {"a": 8.065, "c": 4.028}, "sites": [["Co", "1a", 0, 0, 0], ["Sn", "2d", "1/3", "2/3", 0.5], ["Sn", "3f", 0.3458, 0, 0], ["Sn", "3g", 0.7719, 0, 0.5]], "relaxed_in": "r²SCAN", "starting_structure": "a calculated one from the Alexandria database"}, "values": {"mean_charges_e": {"Co": -0.5, "Sn": 0.06}, "mean_basin_volumes_Å3": {"Co": 14.8, "Sn": 26.5}}, "ground_state": {"method": "r²SCAN", "program": "our DFT code", "energy_above_hull_meV_per_atom": 177, "magnetic_order": "none"}, "run_times": {"this_property": ["Our DFT code, r²SCAN single point with Bader charges (9 atoms, 432 k-points): 41 s on 4 vCPUs (AMD EPYC)."]}}